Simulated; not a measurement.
{"formula": "Sr5MnS6", "space_group": "C2/m", "property": "magnetic ground state among collinear orders", "method": {"name": "r²SCAN+rVV10", "program": "dft", "known_error": "On insulators without a U in our tests, it told rightly whether a magnet has a net moment or is an antiferromagnet in 124 of 135, missed measured ordered moments by 0.4 μB on average, and gave an order to 9 of 22 that really have none. Its competing phases and elements may have used any of our builds. Put on one zero, their energies agreed within 0.13 meV per atom in nine of ten, but about one magnetic run in fifty ended in another state."}, "notes": ["The moments are spins alone, and a site's is that within a sphere whose radius is about 0.4 of its atom's shortest bond.", "Without a U, the gap in r²SCAN+rVV10 of a compound with moments on an open d shell can be several times too narrow."], "caution": "Some of these results are doubtful; see the notes after them.", "values": {"magnetic_order": "antiferromagnetic", "kind_of_order_is_decided_in_this_method": true, "net_moment_μB_per_formula_unit": 0.0, "site_moments_μB": {"Mn": [4.56, -4.56]}, "list_of_orders": [{"order": "the ground state's order (spins opposed in 1/4 of the Mn–Mn pairs at 7.21 Å)", "energy_meV_per_magnetic_atom": -0.8}, {"order": "spins opposed in half of the Mn–Mn pairs at 7.21 Å", "energy_meV_per_magnetic_atom": -0.8}, {"order": "spins opposed in 3/4 of the Mn–Mn pairs at 7.21 Å", "energy_meV_per_magnetic_atom": -0.4}, {"order": "parallel spins", "energy_meV_per_magnetic_atom": 0}]}, "structure": {"cell": {"a": 7.214, "b": 12.503, "c": 7.204, "beta": 109.49}, "sites": [["Sr", "2a", 0, 0, 0], ["Sr", "4g", 0, 0.3324, 0], ["Sr", "4h", 0, 0.1664, 0.5], ["Mn", "2d", 0, 0.5, 0.5], ["S", "4i", 0.2661, 0, 0.7366], ["S", "8j", 0.2378, 0.3421, 0.7396]], "relaxed_in": "r²SCAN+rVV10", "starting_structure": "a calculated one from the Alexandria database"}, "ground_state": {"method": "r²SCAN+rVV10", "program": "dft", "energy_above_hull_meV_per_atom": 72}, "notes_on_the_results": {"notes": ["By their coarse meshes of k-points, the list's energies can be several meV off.", "Spins are opposed in 1/4 of the Mn–Mn pairs at 7.21 Å and in all at 8.32 Å. The spins form alternating (001) layers, 6.8 Å apart. With its spins parallel, the net moment is 5.00 μB per formula unit, which counts the spin outside the spheres too. The spins lie 7.2 Å or more apart and hardly couple, so they would be paramagnetic at all but the lowest temperatures.", "This is the lowest state found from six collinear starts. The list's distances and energies, per Mn, are from rougher runs with fewer k-points, on the structure relaxed from parallel spins. With the full k-points, and relaxed only where that promised a gain, this state lies 0.8 meV per Mn below parallel spins. Relaxing this order promised next to no gain, so its structure is the one to which the parallel start relaxed."]}}